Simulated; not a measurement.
{"formula": "Sm3Si6N11", "space_group": "P4bm", "property": "Pockels effect", "method": {"name": "r²SCAN perturbation theory for χ⁽²⁾, the Raman tensors, the Born charges and the vibrations at Γ, in a clamped cell at 0 K and at low optical frequency", "program": "Our DFT code, with our own scripts for combining those by Veithen, Gonze and Ghosez's formula", "known_error": "In our tests on ten bulk crystals with gaps over 1.5 eV in r²SCAN, a main entry was typically 16% from the measured one and 0.6 to 1.3 times it, but three or four times off against films of AlN and GaN, and other entries were rougher."}, "notes": ["r is in Voigt's notation, with x, y and z along a, b and c. Symmetry gives the entries that aren't listed, and all change sign in the inverted crystal.", "Each largest value is over all polarisations of the light and directions of the field. The field's sense, which isn't given, is the one that makes r positive, and its parts' signs follow that.", "A field E changes the refractive index n by −n³rE/2.", "The tests that give the known error had no compound of Sm.", "The remaining notes are on the crystal's structure and ground state.", "Sm is calculated as trivalent, with its 4f electrons held in the core, so their moment and levels are left out. Its PAW file is pslibrary's, regenerated with an added f projector that was set by agreement with VASP.", "Sm's empty 4f level may really lie below the conduction band, and narrow the gap.", "The gap in r²SCAN is usually too narrow, unless a real 4f level lies inside it."], "structure": {"cell": {"a": 10.004, "c": 4.854}, "sites": [["Sm", "2a", 0, 0, 0], ["Sm", "4c", 0.1821, 0.6821, 0.0159], ["Si", "4c", 0.3819, 0.8819, 0.0605], ["Si", "8d", 0.0793, 0.2088, 0.5494], ["N", "2b", 0.5, 0, 0.0907], ["N", "4c", 0.3472, 0.8472, 0.7134], ["N", "8d", 0.0773, 0.2271, 0.1958], ["N", "8d", 0.0796, 0.8199, 0.6651]], "relaxed_in": "r²SCAN", "starting_structure": "a calculated one from the Materials Project"}, "values": {"largest_r_pm_per_V": 1.9, "largest_n3r_pm_per_V": 21.8, "largest_n3r_over_the_permittivity_along_the_field_pm_per_V": 1.96, "of_the_largest_r": {"light_polarised": "at θ = 90° from z, at any φ", "field": "along c", "electrons_part_pm_per_V": 0.59, "ions_part_pm_per_V": 1.32, "clamped_permittivity_along_the_field": 11.1, "vibrations_that_give_most": [{"frequency_cm-1": 185, "part_pm_per_V": 0.87, "kinetic_energy": "45% on Sm, 30% on Si and 25% on N"}]}, "r_pm_per_V": {"r13": -1.9, "r33": -1.16, "r51": -0.63}, "electrons_parts_pm_per_V": {"r13": -0.59, "r33": 0.46, "r51": -0.62}, "ions_parts_pm_per_V": {"r13": -1.32, "r33": -1.62, "r51": -0.01}, "refractive_indices_for_light_polarised": {"across c": 2.253, "along c": 2.191}}, "ground_state": {"method": "r²SCAN", "program": "our DFT code", "energy_above_hull_meV_per_atom": 0, "magnetic_order_without_4f_moments": "none"}, "notes_on_the_results": {"notes": ["The electrons' response keeps r²SCAN's own gap, which is about 3.4 eV on its k-mesh, though a mesh can miss the band edges. The cell is clamped, as above its acoustic resonances, so the part that a piezoelectric strain adds is left out.", "The product n³r is largest for about the same light and field as r.", "The ratio of n³r to the clamped permittivity along the field is largest for about the same light and field as r."]}, "run_times": {"this_property": ["Our DFT code, r²SCAN DFPT Raman tensors and χ⁽²⁾ with their ground state (40 atoms, 16 k-points, 96-point k-mesh for the field's response in a reduced basis): 30 min on 16 vCPUs (AMD EPYC).", "Our DFT code, r²SCAN DFPT Γ-point phonons, permittivity and Born charges with their ground state (40 atoms, 24 k-points, 96-point k-mesh for the field's response in a reduced basis): 8.6 min on 16 vCPUs (Intel Xeon 6975P-C).", "Together these used 10 vCPU-hours."]}}